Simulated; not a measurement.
{"stack_from_the_bottom_up": "Al(111) | 4 atomic planes of Ru(0001) | Al(111)", "subject": "The electrical resistance and the adhesion of a thin crystalline layer between two conductors, as at the floor of a via in a chip's wiring.", "series": ["Conductors on both sides of 4 atomic planes of Ru(0001) (what changes is the conductor, and with it the match of the lattices)", "Liners between two crystals of Al(111) (what changes is the liner, which is one sheet, a film of about 1 nm, or a few such films)"], "method": {"structure": "Plane-wave PAW r²SCAN in our DFT code, at 0 K, with a smooth cutoff centred on 450 eV and no spin–orbit coupling. The slab has 56 atoms and 27 Å², with vacuum beyond it and a dipole correction. Its crystals share one plane lattice, at which each bulk was relaxed along the normal. Each lead's outer planes keep that bulk's spacing, and the upper ones move as one block. The rest was relaxed with 28 k-points in the plane and 0.2 eV of Gaussian smearing, without spin.", "search": "The learned potentials PET-MAD-XS and PET-MAD proposed forms, in 360 relaxations and short anneals. Those varied each crystal's translation and twin, and the number of each lead's atoms at its face (by whole formula units), which come from or go to its bulk. 2 of 2 independent searches ended within 0.01 J/m² of PET-MAD's lowest. r²SCAN relaxed 6 forms, and the lowest that kept both leads' crystals whole is given. The faces, their terminations and orientation, and the repeat were chosen, and not searched. The interfaces were kept sharp, so mixing and reaction weren't tried.", "resistance": "Landauer transmission at zero bias between two semi-infinite perfect crystals, from plane-wave PAW DFT in our DFT code, in r²SCAN, PBEsol and LAK (the meta-GGA of Lebeda, Aschebrock and Kümmel), all on one structure. The junction's potential comes from a slab of 88 atoms, with about 15 Å or more of each crystal, k-points that span 38 Å or more, a Gaussian smearing of 0.1 eV and no search for lower electronic states. Each crystal's potential comes from a bulk run of its own. The plane waves fade out smoothly around 450 eV in r²SCAN, 360 eV in PBEsol and 570 eV in LAK. The conductance per area, G, is averaged over the electrons' energies at 300 K, with the atoms at rest, and is summed over 202 inequivalent k-points in r²SCAN, on a fixed mesh of 20×20. With G₁ and G₂ the perfect crystals' ballistic conductances, the specific resistance is 1/G − (1/G₁ + 1/G₂)/2, a formula that takes the arriving electrons' directions to be randomised. 1 fΩ m² is 10⁻¹⁵ Ω m².", "adhesion": "The work of adhesion parts two materials. A bare lead is left with a perfect, pure face, for which any atoms come from or go to its bulk, and a film stays on its other side. The stack has the same layers from both ends, so only its upper side was parted. Each half keeps the stack's plane lattice, and was shaken and relaxed by r²SCAN, with no search for reconstructions. The energies are single points with 64 k-points and 0.15 eV of smearing, extrapolated to none, each with a search for lower electronic states, which tries other magnetic orders in r²SCAN only. PBEsol and RPBE use r²SCAN's structures, scaled evenly to their own mean volume of the two leads."}, "checks_and_errors": {"resistance": "This method missed its lab check. On sharp joins of 27 pairs of elemental metals, the main method differed from the resistances measured in cold, mostly sputtered multilayers by a factor of 1.8 on average, with 16 too high, and several off by over threefold. A magnet counted by a quarter of the sum of its two spins' resistances. Without the 4 pairs that mix most in those samples the mean factor was 1.6. Where two pairs' measurements differ by over 75%, it ordered them rightly 83% of the time. Through a layer of h-BN it was many orders of magnitude under the one measurement, whose transferred sheet may not have been in clean contact. We found no usable measurement for a conducting liner, a residue or a compound's join. As a second code, SIESTA with TBtrans repeated 88 of our smaller junctions in PBEsol, on the same structures and by the same formula. Of those, 53 had a liner or residue, and 81 were drawn at random. It gave no result on 2 more. It hadn't finished 2 more. Our DFT code's whole resistance differed from SIESTA's by a median 1.9%, and by at most 17%.", "adhesion": "Works of adhesion missed our lab check, on 12 similar pairs, nearly all with Cu. Clean cells at 0 K differed from the measurements, most of which were made hot, by 99% of their size on average (10 too high).", "our_tests_of_these_stacks": "In 12 stacks, longer leads with refined k-points moved the resistance by under 4%, but by 9% through graphene. In eight, denser k-points moved the work by under 1%. Relaxing 4 Å more of each lead moved the work by up to 3%, and the resistance by up to 4% in six joins and by 5, 9 and 21% through three crystalline films. In 11 such stacks drawn at random, a search of twice the effort from another seed found a form over 0.01 J/m² lower once, by 0.08 J/m². The match matters more: Mo(001) | TiN(001) | Mo(001) had about three times the resistance and twice the adhesion with Mo[100] along TiN[110], atom for atom, as with their cube axes aligned, at 8:9 cells.", "limits": "The film has no vacancies or grain boundaries, and its atoms are at rest, so it lacks a real film's own resistivity, and its resistance needn't rise with its thickness. A real liner is often amorphous, off its formula or oxidised. A small repeat has no widely spaced misfit dislocations, and fixes the crystals' orientation and strain."}, "layers_in_r²SCAN": {"lower Al": {"crystal": "fcc", "surface_cells": 4, "principal_strains_in_the_plane_percent": [-1.4, -1.4], "strain_along_the_normal_percent": 1.1}, "Ru": {"crystal": "hcp", "surface_cells": 4, "principal_strains_in_the_plane_percent": [3.0, 3.0], "height_from_its_lowest_atom_to_its_highest_A": 6.24, "mean_and_largest_distance_of_an_atom_from_its_crystal's_site_A": [0.02, 0.03], "least_angle_between_its_closest_rows_and_those_of_the_crystal_below_deg": 0}, "upper Al": {"crystal": "fcc", "surface_cells": 4, "principal_strains_in_the_plane_percent": [-1.4, -1.4], "strain_along_the_normal_percent": 1.1, "least_angle_between_its_closest_rows_and_those_of_the_crystal_below_deg": 0, "orientation": "the lower lead's"}, "atoms_added_to_the_lower_and_the_upper_lead's_perfect_face": [0, 0]}, "resistance": {"by_method": {"r²SCAN": {"specific_resistance_fOhm_m2": 1.41, "conductance_per_fOhm_m2": 0.4741, "perfect_crystal's_ballistic_conductance_per_fOhm_m2": 1.43, "percent_of_channels_reflected": 67.0, "change_in_the_resistance_on_every_other_k_point_percent": 0.6}, "PBEsol": {"specific_resistance_fOhm_m2": 1.41, "conductance_per_fOhm_m2": 0.4812, "perfect_crystal's_ballistic_conductance_per_fOhm_m2": 1.51, "percent_of_channels_reflected": 68.1, "change_in_the_resistance_on_every_other_k_point_percent": 3.1}, "LAK": {"specific_resistance_fOhm_m2": 1.45, "conductance_per_fOhm_m2": 0.4625, "perfect_crystal's_ballistic_conductance_per_fOhm_m2": 1.41, "percent_of_channels_reflected": 67.3, "change_in_the_resistance_on_every_other_k_point_percent": -3.8}}, "range_across_methods_as_percent_of_their_mean": 2.9, "what_it_adds_to_a_via_of_10_by_10_nm_in_r²SCAN_ohm": 14.1}, "adhesion": {"Ru | upper Al": {"work_of_adhesion_J_m2": {"r²SCAN": 4.84, "PBEsol": 5.0, "RPBE": 4.12}, "work_functions_of_the_parted_faces_in_r²SCAN_eV": {"lower half": 4.83, "upper half": 4.11}}}, "with_copper_for_comparison": {"Cu(111) | 4 atomic planes of Ru(0001) | Cu(111)": {"specific_resistance_fOhm_m2": {"r²SCAN": 1.09, "PBEsol": 1.11, "LAK": 1.06}, "work_of_adhesion_J_m2": {"r²SCAN": 3.29, "PBEsol": 3.53, "RPBE": 2.54}}}, "bonds_and_charges_in_r²SCAN": {"lower Al | Ru": {"spacing_of_the_two_first_layers_A": 2.02, "their_ranges_of_heights_A": [0.0, 0.0], "pairs_of_the_two_materials": {"Al-Ru": {"shortest_A": 2.58, "within_3.19_A": {"per_nm2": 44.7, "mean_A": 2.58}}}, "atoms_at_the_interface": {"lower Al": {"Al": {"atoms": 4, "mean_bader_charge_e": 1.21}}, "Ru": {"Ru": {"atoms": 4, "mean_bader_charge_e": -1.13}}}}, "Ru | upper Al": {"spacing_of_the_two_first_layers_A": 2.02, "their_ranges_of_heights_A": [0.0, 0.0], "pairs_of_the_two_materials": {"Ru-Al": {"shortest_A": 2.58, "within_3.19_A": {"per_nm2": 44.7, "mean_A": 2.58}}}, "atoms_at_the_interface": {"Ru": {"Ru": {"atoms": 4, "mean_bader_charge_e": -1.13}}, "upper Al": {"Al": {"atoms": 4, "mean_bader_charge_e": 1.21}}}}, "the leads' deeper relaxed planes": {"lower Al": {"Al": {"atoms": 8, "mean_bader_charge_e": -0.05}}, "upper Al": {"Al": {"atoms": 8, "mean_bader_charge_e": -0.05}}}, "net_bader_charge_e_per_nm2": {"lower Al": 16.5, "Ru": -32.9, "upper Al": 16.5}}, "structure": {"about": "The relaxed slab. Its first 8 atoms and its next 8 are perfect crystal, which the lower and the upper lead continue.", "cell_A": [[5.569, 0.0, 0.0], [-2.7845, 4.8229, 0.0], [0.0, 0.0, 42.0]], "atoms_A": [["Al", 0.0, 3.215, 8.832], ["Al", 1.392, 0.804, 8.832], ["Al", 2.784, 3.215, 8.832], ["Al", 4.177, 0.804, 8.832], ["Al", -1.392, 4.019, 6.5], ["Al", 0.0, 1.608, 6.5], ["Al", 1.392, 4.019, 6.5], ["Al", 2.784, 1.608, 6.5], ["Al", 1.403, 2.496, 33.217], ["Al", 2.795, 0.085, 33.217], ["Al", -1.381, 2.496, 33.217], ["Al", 0.011, 0.085, 33.217], ["Al", 2.795, 1.692, 35.549], ["Al", 1.403, 4.104, 35.549], ["Al", 0.011, 1.692, 35.549], ["Al", -1.381, 4.104, 35.549], ["Al", 4.179, 0.84, 15.886], ["Al", 2.787, 3.251, 15.886], ["Al", 1.394, 0.84, 15.886], ["Al", 0.002, 3.251, 15.886], ["Al", 2.787, 1.635, 13.533], ["Al", 1.394, 4.047, 13.533], ["Al", 0.002, 1.635, 13.533], ["Al", -1.39, 4.047, 13.533], ["Al", 1.392, 2.426, 11.189], ["Al", 2.784, 0.015, 11.189], ["Al", -1.392, 2.426, 11.189], ["Al", 0.0, 0.015, 11.189], ["Ru", 0.006, 0.041, 17.907], ["Ru", 2.79, 0.041, 17.907], ["Ru", 1.398, 2.453, 17.907], ["Ru", -1.387, 2.453, 17.907], ["Ru", 1.396, 0.844, 19.995], ["Ru", 4.18, 0.844, 19.995], ["Ru", 2.788, 3.256, 19.995], ["Ru", 0.004, 3.256, 19.995], ["Ru", 0.007, 0.039, 22.054], ["Ru", 2.791, 0.039, 22.054], ["Ru", 1.399, 2.45, 22.054], ["Ru", -1.385, 2.45, 22.054], ["Ru", 1.397, 0.842, 24.142], ["Ru", 4.181, 0.842, 24.142], ["Ru", 2.789, 3.253, 24.142], ["Ru", 0.005, 3.253, 24.142], ["Al", 0.008, 0.043, 26.163], ["Al", -1.384, 2.455, 26.163], ["Al", 2.793, 0.043, 26.163], ["Al", 1.4, 2.455, 26.163], ["Al", -1.384, 4.072, 28.516], ["Al", 0.008, 1.661, 28.516], ["Al", 1.401, 4.072, 28.516], ["Al", 2.793, 1.661, 28.516], ["Al", 0.011, 3.283, 30.86], ["Al", 1.403, 0.871, 30.86], ["Al", 2.795, 3.283, 30.86], ["Al", 4.187, 0.871, 30.86]]}, "run_times": ["r²SCAN relaxation of a bulk crystal, in our DFT code, 2 runs (1 to 2 atoms): 4 to 7 s each on 8 vCPUs (AMD EPYC).", "r²SCAN relaxation of the bulk crystals on their common plane lattice, in our DFT code (1 atoms): 14 s on 16 vCPUs (Intel Xeon 6975P-C).", "search for the stack's forms with the learned potentials PET-MAD-XS and PET-MAD, 2 runs (56 atoms): 181 to 243 s each on 16 vCPUs (AMD EPYC).", "r²SCAN relaxation of the stack, in our DFT code, 6 runs (56 atoms): 158 to 372 s each on 16 vCPUs (AMD EPYC, Intel Xeon).", "r²SCAN single point, in our DFT code, 3 runs (20 to 56 atoms): 83 to 621 s each on 16 vCPUs (Intel Xeon, Intel Xeon 6975P-C).", "r²SCAN relaxation of one of the parted halves, in our DFT code, 2 runs (20 to 36 atoms): 31 to 75 s each on 16 vCPUs (AMD EPYC 9755, Intel Xeon).", "PBEsol relaxation of a bulk crystal, in our DFT code (1 atoms): 4 s on 8 vCPUs (AMD EPYC).", "PBEsol single point, in our DFT code, 3 runs (20 to 56 atoms): 83 to 224 s each on 16 vCPUs (AMD EPYC, Intel Xeon).", "RPBE relaxation of a bulk crystal, in our DFT code (1 atoms): 5 s on 8 vCPUs (AMD EPYC).", "RPBE single point, in our DFT code, 3 runs (20 to 56 atoms): 29 to 229 s each on 16 vCPUs (AMD EPYC, Intel Xeon).", "r²SCAN transmission in our DFT code (88 atoms): 29 s on one H100.", "PBEsol transmission in our DFT code (88 atoms): 38 s on one H100.", "LAK transmission in our DFT code (88 atoms): 41 s on one H100."]}